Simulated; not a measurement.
{"formula": "CuPt2S4", "space_group": "P2/m", "property": "point defect", "of": {"defect": "S vacancy", "site": ["S", "2n", 0.2366, 0.5, 0.783]}, "method": {"name": "DD-RSH-CAM supercell at one k-point, with the atoms held where r²SCAN left them after a search in PBEsol, and corrected for its size", "program": "VASP 6.6.1, with our DFT code for the band gap and the permittivities, and pydefect 0.10.1 for the correction", "known_error": "Seven anion vacancies' levels were 0.2 eV from measured ones on average."}, "notes": ["Each charge's spin was chosen at a k-point that splits degenerate levels, and in PBEsol unless another came close there, so a higher one may be the true one.", "The remaining notes are on the crystal's structure and ground state.", "r²SCAN puts Cu's and Ag's filled d levels too high, so such a compound's gap is typically 0.6 to 1.1 eV too narrow, and can close."], "caution": "Some of these results are doubtful; see the notes after them.", "values": {"host_band_gap_eV": 0.85, "stable_charges": [0, -1], "transition_levels": [{"charges": "0/-1", "above_valence_band_eV": 0.74, "below_conduction_band_eV": 0.12}]}, "structure": {"cell": {"a": 6.23, "b": 6.931, "c": 6.417, "beta": 115.22}, "sites": [["Cu", "2m", 0.1612, 0, 0.3577], ["Pt", "1b", 0, 0.5, 0], ["Pt", "1h", 0.5, 0.5, 0.5], ["Pt", "2j", 0.5, 0.2484, 0], ["S", "2m", 0.2468, 0, 0.755], ["S", "2n", 0.2366, 0.5, 0.783], ["S", "4o", 0.2834, 0.2676, 0.2308]], "relaxed_in": "r²SCAN", "starting_structure": "a calculated one from the Materials Project"}, "ground_state": {"method": "r²SCAN", "program": "our DFT code", "energy_above_hull_meV_per_atom": 0, "magnetic_order": "none"}, "notes_on_the_results": {"notes": ["Charges from +2 to −4 were calculated, in a supercell of 56 atoms whose images lie 9.7 Å apart. There, at one mean-value k-point, away from Γ, VASP relaxed 23 defect structures with PBEsol, and then, with r²SCAN, the best at each charge that the defect held. A relaxation stops, often at its first step in the second functional, once it is predicted to gain under 4 meV more in the first or 8 meV in the second, and that gain is counted. One that runs out of steps may have up to 50 meV left. The size correction (after Kumagai and Oba) uses a static permittivity of 14 to 25 by axis. Of three sites it is on the one that is lowest at a charge of 0, by 0.26 and 0.87 eV in PBEsol. Its other charges were started only there, and on another site its levels may differ.", "VASP then ran DD-RSH-CAM on three of the defect's structures and on the perfect cell, with the atoms held. Those are the states that were stable in r²SCAN or might become so, and the hybrid hasn't tested any other charge. The valence-band top is the perfect cell's highest level, moved by r²SCAN's step from its k-point to the true top, and the gap of 0.9 eV is DD-RSH-CAM's by our DFT code. These values leave out spin–orbit coupling, which widens the ground state's gap by 0.07 eV. DD-RSH-CAM's share of exact exchange falls from 100% at short range to 6% at long range, which is the inverse of the crystal's electronic permittivity, and is half way between at 0.4 Å. Where a band edge is made of d levels whose shell isn't full, DD-RSH-CAM's gap can be far too wide: by 1 to 3 eV in the monoxides from MnO to NiO (Liu et al., 2020, J. Phys.: Condens. Matter 32, 015502). In our tests it is 0.7 eV too wide in TiO₂, whose shell is empty, and in LiCoO₂, whose cobalt has no moment, it is 6.5 eV where HSE06 gives 4.2. In our tests DD-RSH-CAM gives Cu₂O its measured gap, but makes those of CuCl, CuBr and CuI 0.5 to 0.8 eV too wide.", "A carrier is widely spread in the hybrid. In so small a cell its exchange with itself and the size correction then make its level too deep, so that isn't settled.", "A charge of +1 isn't counted, since its last carriers are probably the band's own, which only so small a cell holds near the defect.", "As the Fermi level rises through the gap, the defect's charge seems to go from +1 to 0, then −1. (+1/0) isn't settled, and came out 0.22 eV above the valence-band top and 0.64 eV below the conduction-band bottom. (0/−1) lies 0.74 eV above the valence-band top and 0.12 eV below the conduction-band bottom.", "Counting from the valence-band top, the study from r²SCAN's energies, in HSE06's gap of 0.9 eV, has no level in the gap.", "At a charge of 0, its 3 nearest Pt (at first 2.39 to 2.42 Å away) move about 0.05 Å inwards. At a charge of −1, with three unpaired electrons and 71% of the atoms' spin on four Pt and three S, its 3 nearest Pt (at first 2.39 to 2.42 Å away) move about 0.05 Å inwards. At a charge of +1, with one unpaired electron and 63% of the atoms' spin on four Pt and two S, its 3 nearest Pt (at first 2.39 to 2.42 Å away) move by under 0.05 Å on average.", "At a charge of +1 a carrier has a wide orbital, which in so small a cell gains up to 0.11 eV too much by exchange with itself, so it may be bound that much less."]}, "run_times": {"this_property": ["Our DFT code, r²SCAN DFPT permittivity and Born charges with their ground state (14 atoms, 168 k-points, further k-points of its own for the field's response): 3.0 min on 16 vCPUs (AMD EPYC).", "Our DFT code, RPA@r²SCAN dielectric matrix at one q-point with its ground state (14 atoms, 4 k-points, 1,046 empty bands, 150 eV screening cutoff): 32 s on 16 vCPUs (AMD EPYC).", "Our DFT code, DD-RSH-CAM single point, 2 runs (14 atoms, 72 k-points): 3.9 to 4.1 min each on 16 vCPUs (AMD EPYC).", "Our DFT code, DD-RSH-CAM's screened stand-in single point with band energies (14 atoms, 72 k-points, bands at 6 k-points): 5.0 min on 16 vCPUs (AMD EPYC).", "Our DFT code, r²SCAN single point (14 atoms, 40 k-points): 9 s on 4 vCPUs (AMD EPYC).", "Our DFT code, HSE06 single point with band energies (14 atoms, 72 k-points, bands at 6 k-points): 4.0 min on 16 vCPUs (AMD EPYC).", "Our DFT code, HSE06 single point (14 atoms, 72 k-points): 3.0 min on 16 vCPUs (AMD EPYC).", "Our DFT code, r²SCAN single point with band energies (14 atoms, 90 k-points, bands at 4 k-points): 18 s on 4 vCPUs (AMD EPYC).", "Our DFT code, r²SCAN DFPT Γ-point phonons, permittivity and Born charges with their ground state (14 atoms, 168 k-points, further k-points of its own for the field's response): 4.8 min on 16 vCPUs (AMD EPYC).", "pydefect, finite-size charge corrections, 23 runs: 2 to 3 s each on 4 vCPUs, summing to 55 s.", "Its runs, timed or not, include those on the perfect crystal, and the semilocal search for the defect's structures."]}}